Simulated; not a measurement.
{"formula": "WP", "space_group": "Pnma", "property": "surface energy and work function", "of": {"face": "(1 0 1)", "termination": "P, with P at 0.57 Å and W at 0.76 Å beneath it as cut"}, "method": {"name": "r²SCAN on a slab", "program": "dft", "known_error": "In our r²SCAN tests, work functions were 0.2 eV too low on average and up to 0.7 (37 faces of 16 crystals), and five elements' mean surface energies within 21% of measurement; compounds' are untested."}, "notes": ["The surface stress is rough: in our test on one face of a metal, it went from 0.8 to 1.9 N/m with the mesh and the thickness.", "The cut breaks 21.7 W–P (2.51 to 2.56 Å) and 7.2 W–W (2.97 Å) bonds per nm², besides 14.5 P–P (2.81 Å) contacts, for the two new faces together.", "The slab is bare and stoichiometric. A learned potential (PET-OMat) chose its cut and starting positions, from which r²SCAN relaxed it. A reconstruction may have been missed, and no other thickness was tried.", "The values leave out spin–orbit coupling.", "The remaining notes are on the crystal's structure and ground state.", "A real form can lie above another if it is made at high pressure or temperature. DFT can also misrank two forms, as r²SCAN puts rutile above anatase, and hcp Co above bcc."], "values": {"surface_energy_J_per_m2": 1.53, "work_function_eV": 4.72, "tensile_surface_stress_averaged_over_directions_N_per_m": 2.0, "outer_atoms_move_out_from_slab_middle_A": {"P": -0.05}}, "structure": {"cell": {"a": 5.738, "b": 3.265, "c": 6.208}, "sites": [["W", "4c", 0.0137, 0.25, 0.1875], ["P", "4c", 0.1851, 0.25, 0.5673]], "relaxed_in": "r²SCAN", "starting_structure": "a calculated one from the Materials Project", "slab": {"atoms": 24, "thickness_A": 12.6, "surface_cell": {"a": 3.26, "b": 8.45, "gamma": 90.0}}}, "ground_state": {"method": "r²SCAN", "program": "dft", "energy_above_hull_meV_per_atom": 34, "magnetic_order": "none"}, "notes_on_the_results": {"notes": ["The remaining notes are on the crystal's structure and ground state.", "The crystal lies 34 meV per atom above another structure of this formula, one built by analogy with a form of MoP, in space group P-6m2."]}, "run_times": {"this_property": ["The learned potential PET-OMat, first guess at the structure, which DFT may not use (8 atoms): 8 s on 4 vCPUs (Intel Xeon).", "The learned potential PET-OMat, screening and relaxations of candidate slabs, 3 runs (at most 112 atoms): from 33 s (1 face) to 2.4 min (14 faces) on 16 vCPUs, summing to 3.5 min.", "r²SCAN relaxation in a fixed cell (24 atoms, 60 k-points, cell with vacuum, 6 steps): 24 s on 16 vCPUs (AMD EPYC).", "r²SCAN single point, 2 runs: 38 s (8 atoms, 1,904 k-points) and 2.4 min (24 atoms, 119 k-points, cell with vacuum) on 4 vCPUs (Intel Xeon).", "r²SCAN relaxation in a fixed cell, 3 runs (24 atoms, cell with vacuum): from 22 s (72 k-points, 6 steps) to 26 s (72 k-points, 5 steps) on 16 vCPUs (AMD EPYC), summing to 71 s.", "r²SCAN single point, 5 runs: from 9 s (8 atoms, 1,836 k-points) to 29 s (24 atoms, 153 k-points, cell with vacuum) on 16 vCPUs (AMD EPYC), summing to 96 s.", "Together these used 2.0 vCPU-hours.", "These runs were for 4 cuts of its faces together."]}}